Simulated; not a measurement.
{"property": "core-level binding energies and their shifts (XPS)", "surface": "hydroxylated α-Al₂O₃(0001), with 15.3 bridging OH per nm²", "species": "Sn(OMe)4 (tetramethoxotin), adsorbed whole. Its Sn is bonded to 1 O of the surface. It accepts 6 hydrogen bonds.", "structure_from": "r²SCAN+rVV10 in our DFT code relaxed it, after a search with a learned potential. It's the lowest structure found in which the adsorbate stays whole, and its reactions, which may lead lower, weren't searched for. In that functional it lies at -2.08 eV from the clean slab and the free adsorbate.", "series": ["Core levels after adsorption of compounds of Sn on hydroxylated α-Al₂O₃(0001), with 15.3 bridging OH per nm², changing the ligands", "Core levels after adsorption of the compounds M(OMe)4 on hydroxylated α-Al₂O₃(0001), with 15.3 bridging OH per nm², changing the central atom M", "Core levels after adsorption of Sn(OMe)4 on the metals, nitrides and oxides that meet in selective deposition, changing the surface"], "slab": "The slab was cut from the bulk crystal, with 4 Al–O₃–Al layers, of which the lowest is held. Each outer Al was replaced by three H. Its back is bare and relaxed. Here its cell has 49 Al, 88 O, 33 H, Sn and 4 C in all, on 1.37 nm², which makes 0.73 of the added species per nm².", "definition": "A binding energy is the energy that takes one electron out of that atom's core shell, with the other electrons relaxed and the nuclei held, as in the main line of an X-ray photoelectron spectrum (XPS). It counts from the clean face's vacuum level, with the substrate's own lines held where they are on the clean face, as spectra are aligned in practice. A measured spectrum counts from the sample's Fermi level, and so lies several eV lower, so it's the distances between the lines here, the substrate's included, that compare with one. A shift is this line less the other, so that a positive one is a higher binding energy. Its initial-state part is the change in the depth of the shell's Kohn–Sham level without a hole, and its final-state part is the rest, which is negative where the hole is better screened. Satellites, multiplets and vibrations are left out.", "method": "Plane-wave PAW DFT in VASP 6.6.1, in r²SCAN, HSE06 and PBEsol, all on that one structure, with a cutoff of 450 eV, real-space projectors, Gaussian smearing of 0.05 eV, the Γ point, and the Coulomb kernel cut off across the vacuum. The PAW files are Al_GW, O, H, Sn_d and C. Each energy is the difference of two self-consistent total energies, with and without the hole (ΔSCF). The hole is spherical and has no spin, and the rest of the core is frozen. The runs have no spin. The electron leaves the slab. Our own classical correction turns the thin slab, with a hole in every cell, into a thick solid with one hole. It treats the hole as a charge in a layered dielectric (after Komsa and Pasquarello, Phys. Rev. Lett. 110, 095505, 2013), whose permittivity is the slab's own answer to a field in r²SCAN. With a hole the bands' fillings are held, with few or no empty bands, so VASP's warnings of too few bands and of their order are expected. The energy is minimised until a step gains under 3 meV, or for at most 16 steps (twice, if those still gain over 30), in PBEsol from the ground state's orbitals, and then in each other functional from the last one's. That aims at the state which grows out of the ground state, though where the hole pulls an empty level down, electrons can drift into it. Charges are Bader's, from critic2, and count the hole's own. They're only a rough guide to a shift, since a hole makes its atom's basin swell, and the border between two atoms of one element moves easily. So a species' gain of Bader electrons overstates what the hole draws from the slab, most of all where its atom is bonded to the surface. A bond here is a distance within about 0.4 Å of the sum of two covalent radii.", "scale": "The calculation gives only differences, so each functional is made to match one measured line of each element, which no shift depends on: Sn 3d5/2 at 484.9 eV from the Fermi level in white tin (as given by the X-Ray Data Booklet), with HSE06 made to match r²SCAN on SnMe4 gas instead; O 1s at 539.9 eV in H2O gas (as given by Ozaki et al., 2016); C 1s at 290.84 eV in CH4 gas (as given by Wang and Chong, 2025); Al 2p3/2 at 72.7 eV from the Fermi level in aluminium (as given by Preobrajenski et al., 2021), with HSE06 made to match r²SCAN on AlCl3 gas instead. ", "known_errors": "Our lab check was on OH, water and small molecules on oxides, half of them on TiO₂. r²SCAN missed 14 measured shifts between two lines of one element in one sample by 0.30 eV on average, or 11% of their mean size (HSE06 by 0.31 eV and PBEsol by 0.29 eV), and by 1.1 at most, and had the right sign in 14 of the 14 of 0.2 eV or more. It missed 4 distances between lines of unlike elements by 0.34 eV on average, or 0.16% (HSE06 by 0.26 eV and PBEsol by 0.53 eV), and by 0.5 at most. That met our own marks. It had no case like this one, with such a species on this sort of substrate, so these values' errors may be larger. The scale of Sn and Al is set in a metallic crystal, and carries over to other materials less well. On such scales r²SCAN's binding energies of gases were off from measurements by -0.1 to +0.1 eV for Sn, -1.2 to -0.3 eV for Ti, -1.1 to -0.3 eV for Cr, +0.3 to +0.4 eV for Fe and +0.2 to +0.9 eV for Co (at most 0.3%), and no other element was tested. A distance between such a line and another element's has that error too, and shifts between like compounds should be surer. On the molecules by which we chose the PAW files, r²SCAN's shifts differed on average from those of all-electron PySCF, whose whole core relaxes, by 0.03 eV for Sn (1%; 5 molecules; 0.17 eV in the final-state part alone), 0.03 eV for O (2%; 8 molecules; 0.05 eV in the final-state part alone), 0.05 eV for C (1%; 10 molecules; 0.03 eV in the final-state part alone) and 0.15 eV for Al (6%; 6 molecules; 0.09 eV in the final-state part alone). In tests on a few insulators and semiconductors, a line moved by 0.03 eV on average and 0.16 at most with the holes twice as far apart, at the same coverage (21 holes, in PBEsol); by 0.03 eV on average and 0.10 at most with a thicker slab (9 holes, in PBEsol); by 0.01 eV on average and 0.08 at most with a finer k-mesh (15 holes, in PBEsol); by 0.03 eV on average and 0.13 at most with a cutoff of 600 eV and exact projectors (9 holes, in r²SCAN). Between our thin slabs of one compound, the distance of the substrate's own lines from each other varies by up to about 0.4 eV (0.7 in SrTiO₃). No shift of a surface species from a free molecule was checked against measurements, and such a one also has the error of the face's vacuum level. The lines are for this coverage, and include the field of the species in the other cells. In three PBEsol tests outside metals, a quarter of the coverage moved a line by 0.14 to 0.37 eV, or 14 to 27% of the species' change to the vacuum level. A line also depends on its structure: bonds 0.02 Å shorter moved one molecule's Hf 4f by 0.22 eV.", "substrate": {"about": "Its own lines are of a hole on one atom near the clean slab's middle, which is only 4 Å under its outermost atoms, moved by their initial-state shifts to the mean of that element's atoms there.", "binding_energy_eV": {"Al 2p3/2": {"r²SCAN": 77.52, "HSE06": 77.42, "PBEsol": 77.28}, "O 1s": {"r²SCAN": 534.24, "HSE06": 534.16, "PBEsol": 534.34}}, "standard_deviation_of_those_atoms'_levels_in_r²SCAN_eV": {"Al": 0.13, "O": 0.04}, "electronic_permittivity_in_the_slab's_middle_in_r²SCAN": 3.1, "change_of_the_vacuum_level_from_the_clean_face's_in_r²SCAN_eV": 0.2}, "lines": [{"line": "Sn 3d5/2", "atom": "Sn1", "which_is": "Sn in Sn(OMe)4, bonded to 4 O, and to O of the surface", "atoms_like_it_with_itself": 1, "bond_lengths_ang": {"O": [1.99, 1.99, 2.03, 2.03], "surface O": [2.08]}, "height_over_the_clean_face's_outermost_heavy_atom_ang": 2.2, "binding_energy_eV": {"r²SCAN": 491.42, "HSE06": 491.58, "PBEsol": 491.19}, "shifts": [{"from": "free Sn(OMe)4's Sn bonded to 4 O", "eV": {"r²SCAN": -1.42, "HSE06": -1.42, "PBEsol": -1.46}, "initial-state_part_in_r²SCAN_eV": -0.48, "final-state_part_in_r²SCAN_eV": -0.94}], "in_r²SCAN": {"bader_charge_without_and_with_the_hole_e": [2.46, 2.73], "species'_gain_of_bader_electrons_with_the_hole": 0.2, "correction_for_the_hole's_images_already_included_eV": 2.51}}, {"line": "O 1s", "atom": "O2", "which_is": "O in Sn(OMe)4, bonded to C and Sn", "atoms_like_it_with_itself": 4, "bond_lengths_ang": {"C": [1.42], "Sn": [1.99]}, "hydrogen_bonds": ["accepted from O, 2.15 Å from the H"], "height_over_the_clean_face's_outermost_heavy_atom_ang": 2.8, "binding_energy_eV": {"r²SCAN": 535.7, "HSE06": 535.68, "PBEsol": 535.8}, "shifts": [{"from": "the substrate's own line", "eV": {"r²SCAN": 1.46, "HSE06": 1.52, "PBEsol": 1.46}, "initial-state_part_in_r²SCAN_eV": 1.43, "final-state_part_in_r²SCAN_eV": 0.03}, {"from": "free Sn(OMe)4's O bonded to C and Sn", "eV": {"r²SCAN": -1.68, "HSE06": -1.73, "PBEsol": -1.68}, "initial-state_part_in_r²SCAN_eV": -0.77, "final-state_part_in_r²SCAN_eV": -0.91}], "in_r²SCAN": {"bader_charge_without_and_with_the_hole_e": [-1.18, -0.7], "species'_gain_of_bader_electrons_with_the_hole": 0.13, "range_of_the_like_atoms'_initial-state_shifts_from_this_one_eV": [-0.02, 0.11], "correction_for_the_hole's_images_already_included_eV": 2.56}}, {"line": "C 1s", "atom": "C3", "which_is": "C in Sn(OMe)4, bonded to 3 H and O", "atoms_like_it_with_itself": 4, "bond_lengths_ang": {"H": [1.09, 1.09, 1.09], "O": [1.42]}, "height_over_the_clean_face's_outermost_heavy_atom_ang": 3.1, "binding_energy_eV": {"r²SCAN": 290.56, "HSE06": 290.57, "PBEsol": 290.5}, "shifts": [{"from": "free Sn(OMe)4's C bonded to 3 H and O", "eV": {"r²SCAN": -1.52, "HSE06": -1.54, "PBEsol": -1.53}, "initial-state_part_in_r²SCAN_eV": -0.61, "final-state_part_in_r²SCAN_eV": -0.91}], "in_r²SCAN": {"bader_charge_without_and_with_the_hole_e": [0.55, -0.56], "species'_gain_of_bader_electrons_with_the_hole": 0.09, "range_of_the_like_atoms'_initial-state_shifts_from_this_one_eV": [-0.06, 0.15], "correction_for_the_hole's_images_already_included_eV": 2.6}}, {"line": "O 1s", "atom": "O4", "which_is": "surface O bonded to H and 2 Al, and to Sn of the species", "atoms_like_it_with_itself": 1, "bond_lengths_ang": {"H": [0.99], "Al": [1.93, 2.23], "species Sn": [2.08]}, "hydrogen_bonds": ["donated to O, 1.93 Å from the H", "donated to O, 2.04 Å from the H"], "height_over_the_clean_face's_outermost_heavy_atom_ang": 0.1, "binding_energy_eV": {"r²SCAN": 536.61, "HSE06": 536.57, "PBEsol": 536.53}, "shifts": [{"from": "the substrate's own line", "eV": {"r²SCAN": 2.37, "HSE06": 2.42, "PBEsol": 2.19}, "initial-state_part_in_r²SCAN_eV": 2.26, "final-state_part_in_r²SCAN_eV": 0.11}], "in_r²SCAN": {"bader_charge_without_and_with_the_hole_e": [-1.43, -0.94], "correction_for_the_hole's_images_already_included_eV": 2.32}}], "agreement_of_the_functionals": {"shifts_whose_sign_they_agree_on": 5, "shifts_whose_sign_they_disagree_on": 0, "their_mean_span": "0.08 eV, or 5% of the shifts' mean size"}, "clean_face's_top_atoms'_binding_energies_in_r²SCAN_eV": ["O bonded to H and 2 Al, 0.0 Å deep: 535.89", "O bonded to 4 Al, 2.2 Å deep: 534.48"], "structure": {"about": "In Å, with z along the outward normal. The atoms with lines are numbered, and the rest of the species and the slab's nearest atoms follow.", "cell_ang": [[12.576, 0.0, 0.0], [-6.288, 10.891, 0.0], [0.0, 0.0, 21.0]], "atoms": ["Sn1 0.00 0.00 0.00", "O2 0.63 1.81 0.56", "C3 -1.97 -2.09 0.89", "O4 -0.05 0.04 -2.08", "C 1.96 2.08 0.96", "H 2.64 2.14 0.10", "H 2.36 1.33 1.66", "H 1.96 3.05 1.46", "C -2.39 1.52 1.14", "O -1.88 0.77 0.05", "H -1.75 2.38 1.36", "H -2.49 0.91 2.04", "H -3.39 1.88 0.86", "C 2.37 -1.59 1.09", "O 1.89 -0.74 0.07", "H 1.73 -2.47 1.22", "H 3.37 -1.92 0.81", "H 2.44 -1.07 2.06", "O -0.61 -1.79 0.62", "H -2.58 -2.07 -0.01", "H -2.41 -1.41 1.63", "H -2.00 -3.10 1.31", "H 0.70 0.65 -2.30", "H -1.80 1.79 -1.37", "H 1.89 -1.70 -1.39", "H -2.68 -0.01 -1.37", "Al 0.21 -1.54 -3.15", "H 2.81 0.19 -1.37", "H 0.89 2.79 -1.33", "H -0.61 -2.80 -1.35", "Al -1.67 0.59 -3.51", "H -3.06 -2.46 -2.21", "O 3.38 3.14 -2.21", "O -1.85 2.03 -2.31", "O 1.74 -1.99 -2.31", "O 1.30 -0.54 -4.37", "O 2.62 0.49 -2.26", "O -3.81 -3.07 -2.22", "O -1.18 -1.01 -4.34", "O -2.76 -0.37 -2.27", "O -0.93 -2.59 -2.23", "O 0.82 2.69 -2.28", "O -0.43 1.70 -4.38", "H -5.03 -1.35 -1.40", "H 2.08 4.86 -1.39", "H -3.97 2.22 -2.23"]}, "run_times": ["the ground state of a slab in VASP, in PBEsol and then r²SCAN and then HSE06, with its answer to a field (175 atoms): 1,852 s on 16 vCPUs (AMD EPYC).", "a core hole of a slab in VASP, in PBEsol and then r²SCAN and then HSE06, 4 runs (175 atoms): 910 to 1,460 s each on 16 vCPUs (AMD EPYC, Intel Xeon)."]}